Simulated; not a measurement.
{"formula": "RuSb2", "space_group": "Pnnm", "property": "sound speeds, the Debye temperature, and rough estimates of the thermal conductivity", "method": {"name": "Christoffel's equation for sound, starting from the crystal as relaxed in PBEsol", "program": "dft", "run_in": "PBEsol", "by_quantity": ["Debye temperature, longitudinal speed of sound, transverse speed of sound: PBEsol, from the elastic constants"], "in_general": "The elastic constants, from strained cells in the ground state's own method, give the speeds and the Debye temperature. Cahill's model gives the conductivity of a glass, and Slack's formula a rough one for the crystal, with no scattering calculated and the anharmonicity guessed from Poisson's ratio. In our test on 51 measured crystals, with r²SCAN's elastic constants, Slack's was typically off by a factor of 2.6, either way. The ground state's own program gives the stresses. Our own scripts fit the elastic constants to them, and apply the published formulas."}, "structure": {"cell": {"a": 5.956, "b": 6.664, "c": 3.176}, "sites": [["Ru", "2a", 0, 0, 0], ["Sb", "4g", 0.1821, 0.3573, 0]], "relaxed_in": "PBEsol", "starting_structure": "a measured one from the Crystallography Open Database"}, "values": {"longitudinal_sound_speed_of_a_polycrystal_in_km/s": 5.18, "shear_sound_speed_of_a_polycrystal_in_km/s": 3.05, "Debye_mean_of_the_sound_speeds_in_km/s": 3.34, "highest_sound_speed_in_any_direction_in_km/s": 5.88, "lowest_sound_speed_in_any_direction_in_km/s": 2.27, "acoustic_impedance_of_a_polycrystal_in_MRayl": 47.0, "Debye_temperature_from_the_elastic_constants_in_K": 360, "least_lattice_thermal_conductivity_at_300_K_by_Cahill's_model_in_W/(m_K)": 0.75, "lattice_thermal_conductivity_at_300_K_by_Slack's_formula_in_W/(m_K)": null}, "notes_on_the_results": {"notes": ["Sound, from the elastic constants by the DFT code's PBEsol: in a polycrystal 5.18 km/s lengthwise and 3.05 in shear, from a bulk modulus of 131 GPa, a shear modulus of 84.3 GPa and a density of 9.08 g/cm³. Its acoustic impedance is 47.0 MRayl.", "The three waves' speeds in km/s are 5.24, 3.68 and 3.23 along a; 5.76, 3.68 and 2.27 along b; 4.89, 3.23 and 2.27 along c. Over all directions they range from 2.27 to 5.88.", "Debye temperature: 360 K, from a mean speed of 3.34 km/s, which is over the single crystal's directions and weights the slowest waves most.", "Cahill's model gives 0.75 W/(m K) at 300 K for the conductivity that its lattice would have as a glass, which is roughly the least that it could have.", "In PBEsol it is a metal, whose electrons carry and scatter heat, so Slack's estimate is left out."]}, "run_times": {"this_calculation": ["PBEsol relaxation in a fixed cell for the elastic constants, 6 runs (6 atoms, 2,520 k-points): from 36 s to 78 s (both of those: 4 steps) on 16 vCPUs, summing to 5.5 min."]}}